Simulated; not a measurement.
{"step": "Ni(Cp)* → Ni(cyclo[CCHCHCHCH])* + H*", "abbreviations": {"Cp": "cyclopentadienyl, C5H5"}, "face": "NiAl(100)", "about": "Part of a network of reactions for the thermal atomic layer deposition of NiAl on itself. The slab was cut from the crystal at rev-vdW-DF2's lattice (a = 2.881 Å), and is 8.6 Å thick, with its lowest 57% of atoms held and Al outermost. In rev-vdW-DF2 its surface energy is 26% above that of the lowest face that was tried, (110), at chemical potentials midway between those of the film's equilibria with its two neighbouring solids. In rev-vdW-DF2's tests of this slab with Cl, CO and an adatom, a finer k-mesh than the energies' moved an energy of adsorption by up to 0.02 eV (1.4%), a wider cell (where the site was the same) by 0.007 eV (0.4%), and more held layers by 0.03 eV (1.9%), where the percentages are of those energies' mean size.", "method": "Plane-wave PAW DFT in our DFT code. rev-vdW-DF2 made the structures and vibrations, from starts that learned potentials proposed, and r²SCAN+rVV10, optB88-vdW and RPBE are single points on those structures. optB88-vdW is close kin to rev-vdW-DF2, so their agreement shows little, and RPBE has no dispersion, so it binds large fragments too weakly. A star marks what is adsorbed. Each fragment is alone in its cell on a clean face, where a film that grows is crowded and rough. Energies are electronic, with no zero-point energy unless they say so. The slab is Al48Ni36, with its lowest 48 atoms held, in a cell of 1.00 nm² by 25 Å, with a dipole correction. Its k-mesh is 2×2 shifted for structures and 3×3 shifted for energies, which are extrapolated from a Gaussian smearing of 0.2 eV. Each energy had a search for lower electronic states. rev-vdW-DF2's also tested for a magnet, and the other methods have spin only where it found one. Wavenumbers are with the slab held still, so by the reduced mass the stretch of a bond to one of its atoms is too low, by up to about half where that atom is much the lighter. Reactants and products are each at their lowest found, and apart, from runs that aren't among those timed here. Atoms count as bonded within 1.22 times the sum of their covalent radii plus 0.1 Å, and hollows of different stacking aren't told apart.", "search": "The learned potential PET-MAD began 18 scans and 40 guesses with the bonds half made, and refined the lowest, which it also tried at 24 other places. Another learned potential climbed from 32 copies of the lowest tops. DFT tried 4 of the lowest paths, and a lower one may exist. Moves between sites and conformers are taken to be faster than the step. One calculator jumped between all these structures, which is the likely cause of any warning on its trajectory's energy.", "known_errors": ["Against 15 barriers of small molecules on Ru, Rh, Ir and NiAl, derived from measurements (three are those of functionals that match molecular beams, one of them RPBE), the mean absolute error was 0.41 eV (46% of the mean size) in rev-vdW-DF2, 0.50 (55%) in r²SCAN+rVV10, 0.35 (39%) in optB88-vdW and 0.16 (18%) in RPBE. On average rev-vdW-DF2 put the 7 from the gas 0.56 eV (77%) too low, the 5 splittings on the surface 0.29 eV (31%) too low and the 3 recombinations 0.28 eV (22%) too high. In rev-vdW-DF2, 29 differences between them of over 0.2 eV (0.87 on average) were 58% off, and 86% had the right sign. So rev-vdW-DF2 missed our pass mark (0.2 eV and 25%, with differences under 50% off and 85% right in sign). RPBE met it. Trends between faces are barely tested. No measured case had a halogen, a precursor or a large ligand, or was on Mo or a silicide.", "In all 26 whole reactions that were checked against tabulated enthalpies (of metal halides, carbonyls and RuO₄), all four methods put the way from the gaseous precursor to the film too far uphill, by a mean 1.6 to 1.9 eV a molecule (47% to 57% of the mean size). Their spread doesn't show this error, and how it's shared among the steps is unknown.", "A random 162 steps were searched again on PET-MAD alone, about three times as hard and from another seed. In rev-vdW-DF2 its top was over 0.1 eV lower (about 14% of a typical barrier) in 24, and that much higher in 11. Only 10 of the lower ones were converged saddles that lead to the products, and those were at most 0.5 eV lower.", "As a test of the program alone, VASP made r²SCAN+rVV10 single points on the same structures for 1099 steps of smaller fragments without spin. Its barriers differed from our DFT code's by a mean 0.004 eV (0.6% of their mean size), and by at most 0.03."], "outcome": "The top is a saddle that was converged on DFT's forces, with a negative curvature along its mode. DFT relaxations from its two sides gave the structures before and after it. Those could stop at 0.05 eV/Å, so either may be a shelf and no true minimum.", "top_above_the_reactants_eV": {"rev-vdW-DF2": 1.44, "r²SCAN+rVV10": 1.55, "optB88-vdW": 1.47, "RPBE": 1.62, "range": "0.18 eV, 12% of their mean size (0.11 eV without RPBE)"}, "reaction_energy_eV": {"rev-vdW-DF2": 0.1, "r²SCAN+rVV10": 0.16, "optB88-vdW": 0.02, "RPBE": 0.47, "range": "0.45 eV, 240% of their mean size (0.14 eV without RPBE)", "signs": "too near zero to tell"}, "rates": {"about": "By transition-state theory, at kT/h over the highest in free energy of the top and the two sides, with no tunnelling, diffusion or count of equivalent paths. Where two fragments meet, a constant is per site, and is to be multiplied by both coverages. The adsorbate's atoms vibrate harmonically on a rigid slab, with imaginary modes and those under 50 cm⁻¹ raised to that, which understates the entropy of what is loosely bound.", "°C": [200, 300, 400], "forward": {"rev-vdW-DF2_zero_point_change_to_the_top_eV": -0.22, "rev-vdW-DF2_prefactor_over_the_top_at_300_°C_per_s": "1.5e+12", "log10_rate_constant_per_s": {"rev-vdW-DF2": [-0.9, 1.4, 3.1], "r²SCAN+rVV10": [-2.1, 0.5, 2.3], "optB88-vdW": [-1.2, 1.2, 2.9], "RPBE": [-2.8, -0.1, 1.8], "range": [1.9, 1.5, 1.3], "range_without_RPBE": [1.2, 0.9, 0.8]}}, "backward": {"rev-vdW-DF2_zero_point_change_to_the_top_eV": 0.0, "rev-vdW-DF2_prefactor_over_the_top_at_300_°C_per_s": "2.2e+13", "log10_rate_constant_per_s": {"rev-vdW-DF2": [-0.9, 1.6, 3.4], "r²SCAN+rVV10": [-1.4, 1.2, 3.0], "optB88-vdW": [-2.1, 0.6, 2.5], "RPBE": [1.0, 3.2, 4.8], "range": [3.1, 2.6, 2.3], "range_without_RPBE": [1.2, 1.0, 0.9]}}}, "in_rev-vdW-DF2": {"apart": {"Ni(Cp)*": "Ni to 4 Al and 1 Ni", "Ni(cyclo[CCHCHCHCH])*": "Ni to 4 Al and 1 Ni; C to 2 Al; C to 1 Al (×3)", "H*": "H to 1 Al"}, "along_the_path": {"before": {"eV_against_the_top_on_the_structures_mesh": -1.46, "parting_C2–H3_Å": 1.09, "bonded": "Ni to 4 Al and 1 Ni"}, "top": {"eV_against_the_top_on_the_structures_mesh": 0.0, "parting_C2–H3_Å": 1.56, "bonded": "Ni to 4 Al and 1 Ni; C to 1 Al; H to 1 Al"}, "after": {"eV_against_the_top_on_the_structures_mesh": -1.16, "parting_C2–H3_Å": 3.27, "bonded": "Ni to 4 Al and 1 Ni; C to 1 Al; H to 1 Al"}}, "at_the_top": {"bonds_to_the_slab_Å": {"Ni1–Al(s)": [2.38, 2.42, 2.46, 2.55], "Ni1–Ni(s)": [2.7], "C2–Al(s)": [2.08], "H3–Al(s)": [1.91]}, "own_bonds_Å": {"Ni1–C2": 2.13, "Ni1–C4": 2.1, "C2–C4": 1.46, "Ni1–C6": 2.13, "C4–C6": 1.43, "Ni1–C8": 2.16, "C6–C8": 1.42, "Ni1–C10": 2.16, "C2–C10": 1.45, "C8–C10": 1.43}, "bader_charge_e": -2.18, "bader_charges_e": {"Ni1": -1.01, "C2": -0.58, "C4": -0.19, "C6": -0.09, "C8": -0.09, "C10": -0.11}, "work_function_eV": {"clean": 4.22, "with_it": 3.83}, "d_band_centre_of_the_bonded_atoms_when_clean_eV": -1.98, "largest_move_of_a_slab_atom_Å": 0.18, "wavenumbers_cm-1": "1402i 75 110 128 151 170 201 281 299 375 553 603 770 784 790 795 813 848 872 882 975 1010 1038 1082 1143 1248 1300 1362 1381 3058 3109 3129 3143", "structure_Å": "Ni1 0.00 0.00 1.33; C2 -2.02 0.04 2.01; H3 -3.46 0.53 1.65; C4 -1.29 1.25 2.42; H5 -1.66 2.27 2.27; C6 -0.19 0.89 3.26; H7 0.51 1.58 3.71; C8 -0.20 -0.52 3.41; H9 0.51 -1.11 3.99; C10 -1.32 -1.04 2.69; H11 -1.58 -2.09 2.60; Ni(s) -0.07 -0.03 -1.37; Al(s) -0.42 1.98 -0.06; Al(s) -2.12 -0.42 -0.02; Al(s) 0.41 -1.99 0.02; Al(s) 1.97 0.38 0.06; Al(s) -4.48 1.20 0.18"}}, "run_times": ["a search for a fragment's poses with the learned potential PET-MAD (95 atoms): 946 s on 16 vCPUs (Intel Xeon).", "a search for a step's saddles with the learned potential PET-MAD (95 atoms): 940 s on 16 vCPUs (Intel Xeon).", "rev-vdW-DF2 search for a saddle and its ends in our DFT code, with the learned potential PET-MAD choosing the steps, 2 runs (95 atoms): 731 to 1,963 s each on 16 vCPUs (Intel Xeon).", "rev-vdW-DF2 relaxation of a slab in our DFT code (84 atoms): 53 s on 16 vCPUs (Intel Xeon).", "rev-vdW-DF2 single point on a slab in our DFT code, with a search for lower electronic states, 3 runs (84 to 95 atoms): 25 to 516 s each on 16 vCPUs (AMD EPYC, Intel Xeon).", "r²SCAN+rVV10 single point on a slab in our DFT code, with a search for lower electronic states, 2 runs (84 to 95 atoms): 146 to 214 s each on 16 vCPUs (AMD EPYC, Intel Xeon).", "optB88-vdW single point on a slab in our DFT code, with a search for lower electronic states, 2 runs (84 to 95 atoms): 37 to 112 s each on 16 vCPUs (AMD EPYC, Intel Xeon).", "RPBE single point on a slab in our DFT code, with a search for lower electronic states, 2 runs (84 to 95 atoms): 58 to 87 s each on 16 vCPUs (Intel Xeon).", "searches for saddles and their ends with a learned potential, and not DFT (95 atoms): 21 s on one shared H100.", "rev-vdW-DF2 force constants of an adsorbate by finite differences in our DFT code, 2 runs (95 atoms): 473 to 1,206 s each on 16 vCPUs (AMD EPYC, Intel Xeon)."]}